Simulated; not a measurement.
{"series": "Substitutional Co at the perfect screw dislocation (glide set) in diamond-cubic elements", "what_changes": "the host", "about": "These values are gathered from the members' own records, and the series may have further members that aren't given here. A pair of members is compared in the methods that have both. The methods disagree on it if two put it in opposite orders, each by more than any stated margin, and it's otherwise too close to tell if one is within that margin. Signs are counted likewise. A percentage is null where the mean size is within the margin. Agreement between methods doesn't show that they're right.", "quantities": [{"quantity": "the binding energy at the best place found, with the Fermi level at mid-gap unless a note says otherwise, in eV (positive for attraction)", "methods_and_checks": ["Plane-wave PAW DFT, on periodic arrays of dislocations 1 to 4 nm apart. r²SCAN relaxed the structures, and the other methods are single points. This kind of calculation missed its small check against measurements. In Si, r²SCAN binds neutral O 44% and neutral B 90% more strongly than measured, and neutral Au 53% more weakly, though measurements average over sites. A weaker check of sites, mostly against images of nitride alloys, passed with 9 of 10: in eight cases in GaN, AlN and diamond (four from one experiment) r²SCAN puts the solute on the observed side of the core, as its size alone would, and in GaN it picks the dislocation that gathers more Al, but not the one that gathers more Mg. Binding energies in other hosts, and the charge levels, are unchecked."], "members": [{"member": "Si", "note": "Its charge is 0 at the core and −1 in the perfect crystal.", "r²SCAN": 1.16, "HSE06": 1.42, "dielectric-dependent r²SCAN hybrid": 1.27}, {"member": "Ge", "note": "Its charge is −1 at the core and −2 in the perfect crystal. Its Fermi level is 48% of the way up the gap. In r²SCAN the clean cell would itself take up charge at that Fermi level, so the neutral line isn't the true reference there. Its record lists other doubts.", "r²SCAN": 0.77, "HSE06": 0.78, "dielectric-dependent r²SCAN hybrid": 0.76}], "agreement": {"margin": 0.03, "all methods": {"on_each_member's_sign": {"agree": 2, "disagree": 0}, "on_each_pair's_order": {"agree": 1, "disagree": 0}}, "HSE06 against r²SCAN": {"on_each_member's_sign": {"agree": 2, "disagree": 0}, "on_each_pair's_order": {"agree": 1, "disagree": 0}, "mean_difference": 0.135, "mean_absolute_difference_as_percent_of_the_mean_size": 14.0, "mean_absolute_difference_in_changes_between_members_as_percent_of_their_mean_size": 64.1}, "dielectric-dependent r²SCAN hybrid against r²SCAN": {"on_each_member's_sign": {"agree": 2, "disagree": 0}, "on_each_pair's_order": {"agree": 1, "disagree": 0}, "mean_difference": 0.05, "mean_absolute_difference_as_percent_of_the_mean_size": 6.2, "mean_absolute_difference_in_changes_between_members_as_percent_of_their_mean_size": 30.8}}}]}